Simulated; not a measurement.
{"formula": "SrPdGa4", "space_group": "Pmma", "property": "orbital make-up of the electronic states", "method": {"name": "r²SCAN, with Löwdin's projections of the states", "program": "our DFT code", "known_error": "In our tests on 61 crystals, our DFT code and VASP agreed within 0.05 eV on a centre and 1 point on a share nine times in ten, but another choice of orbitals often changes a share by 10 to 60% of itself, and typically moves a centre by 0.1 eV, or by 0.3 for an early metal's d and 0.7 for a metal's p."}, "notes": ["Our DFT code projects the states on free atoms' orbitals, made orthogonal by Löwdin's method, and our own script averages over energy, so counts and shares are approximate.", "A shell's centre is the mean energy of the middle 80% of its filled states, over all its element's atoms, and its marks are the means around their 10% and 90% points. Its count includes its share of the bonds, so a formally empty shell has one too.", "Energies are from the Fermi level, and states are counted down to −12 eV, or −17 for Ga 4s and Ga 4p. A shell may have gaps between its marks, so its centre is a mean and needn't be a level. Weight in a distant band can pull a mark far out, and the centre too.", "Densities of states are of both spins, and are converged to about 5%, except beside narrow peaks and in dips. Those at the Fermi level are averaged over about 0.1 eV, so beside a steep edge they take in its tail.", "The rest of the states lies in shells that aren't named, such as most elements' outer s, or in no orbital, as between the atoms. Most metals' empty p shells aren't projected on, so their neighbours' counts and shares take in part of that weight.", "The empty d shell of Sr is projected on for the shares, and not for the counts.", "The d shell of Sr is wide enough to take in part of the neighbours' states, so its weight at the Fermi level can be too high."], "caution": "The crystal's structure or ground state is in some doubt; see the notes after the results.", "values": {"filled_shells": {"Pd 4d": {"electrons_per_atom": 9.2, "centre_eV": -4.31, "lower_mark_eV": -6.0, "upper_mark_eV": -2.6}, "Ga 4s": {"electrons_per_atom": 1.2, "centre_eV": -6.19, "lower_mark_eV": -9.6, "upper_mark_eV": -1.8}, "Ga 4p": {"electrons_per_atom": 2.1, "centre_eV": -3.41, "lower_mark_eV": -8.1, "upper_mark_eV": -0.8}}, "states_at_the_fermi_level_per_eV_per_atom": 0.28, "mean_states_per_eV_per_atom_in_ranges_from_the_fermi_level": {"−1.5 to 0 eV": 0.35, "−0.3 to 0 eV": 0.26, "0 to 0.3 eV": 0.28, "0 to 1.5 eV": 0.38}, "shares_at_the_fermi_level_percent": {"Ga 4p": 50, "Ga 4s": 23, "Sr 4d": 12, "Pd 4d": 11, "the rest": 4}, "states_at_the_fermi_level_per_eV_per_atom_of_its_element": {"Sr 4d": 0.2, "Pd 4d": 0.18, "Ga 4s": 0.097, "Ga 4p": 0.21}}, "structure": {"cell": {"a": 7.827, "b": 4.101, "c": 7.523}, "sites": [["Sr", "2e", 0.25, 0, 0.3945], ["Pd", "2e", 0.25, 0, 0.8148], ["Ga", "2a", 0, 0, 0], ["Ga", "2f", 0.25, 0.5, 0.0623], ["Ga", "4j", 0.059, 0.5, 0.7168]], "relaxed_in": "r²SCAN", "starting_structure": "a calculated one from the Alexandria database"}, "ground_state": {"method": "r²SCAN", "program": "our DFT code", "energy_above_hull_meV_per_atom": 114, "magnetic_order": "none"}, "notes_on_the_results": {"notes": ["Within 1.5 eV of the Fermi level the density of states, per eV and atom and averaged over about 0.1 eV, is highest (0.58) at the upper end of that range. Within 1.5 eV of the Fermi level it is lowest (0.24) at −0.30 eV.", "The remaining notes are on the crystal's structure and ground state.", "Another structure of this formula, one built by analogy with a form of SrPdIn₄, in space group Cmcm, lies 24 meV per atom below the crystal."]}, "run_times": {"this_property": ["Our DFT code, r²SCAN single point with density of states, 2 runs (12 atoms, 225 k-points, 1,296-point k-mesh for the density of states): 62 to 70 s each on 16 vCPUs (Intel Xeon).", "Of these, the runs added for the analysis of the shells (methods run: r²SCAN) used 17 vCPU-minutes.", "Of these, the runs added for the analysis of the Fermi level (methods run: r²SCAN) used 19 vCPU-minutes.", "A calculation may also rest on runs that weren't added for it."]}}